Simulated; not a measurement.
{"material": "amorphous In₆₀Ga₃₅Sn₅ oxide", "nominal_atomic_percent": {"Ga": 13.86, "In": 23.76, "O": 60.4, "Sn": 1.98}, "how_its_cells_were_made": "The learned potential PET-MAD-S 1.6 cooled 6 melts of about 101 atoms (starting temperature 3200 to 3600 K) at 71 to 80 K/ps, with its pressure corrected to DFT's, to 45% of their starting temperature, and then to 300 K in a few ps. VASP, in r²SCAN+rVV10 without spin, then relaxed each glass's atoms and volume at 0 K. Springs kept the hot anions from pairing. So fast a quench leaves more disorder than a real glass has, and the composition may really crystallise or unmix.", "cell": "Number 6 of 6. One cell's values scatter about the glass's.", "atoms_in_the_cell": {"Ga": 14, "In": 24, "O": 61, "Sn": 2}, "structure": {"method": "A learned potential's quench, last relaxed in r²SCAN+rVV10 by our DFT code.", "cubic_cell_side_angstrom": 10.815, "positions_angstrom": {"Ga": [[8.0, 8.62, 6.15], [2.31, 1.86, 4.43], [8.5, 1.24, 2.29], [1.79, 4.44, 2.45], [8.13, 0.66, 5.37], [0.89, 1.02, 1.58], [6.27, 3.39, 2.26], [5.19, 8.12, 5.91], [8.6, 1.13, 9.93], [2.43, 3.96, 6.91], [9.43, 3.97, 1.75], [6.09, 10.79, 0.75], [5.81, 3.2, 9.78], [1.56, 8.63, 0.92]], "In": [[8.86, 4.06, 9.62], [5.98, 0.0, 8.22], [5.18, 2.1, 5.14], [0.04, 6.13, 10.74], [5.76, 6.0, 8.34], [9.98, 7.07, 3.46], [2.8, 0.83, 9.52], [0.18, 1.87, 7.31], [2.27, 7.14, 5.2], [7.25, 9.04, 3.27], [2.62, 7.15, 8.43], [9.47, 9.14, 1.04], [4.26, 6.35, 2.63], [7.85, 3.1, 6.88], [2.67, 10.36, 6.44], [0.11, 9.25, 8.75], [7.23, 5.52, 4.84], [10.32, 3.94, 4.82], [7.91, 8.46, 9.2], [4.41, 8.61, 10.78], [10.79, 10.35, 4.35], [3.7, 9.7, 3.33], [3.86, 1.89, 1.5], [10.28, 6.24, 7.06]], "O": [[9.23, 2.51, 0.28], [5.99, 1.65, 1.4], [10.31, 5.27, 8.91], [9.25, 2.28, 8.41], [6.72, 1.19, 6.48], [1.79, 1.91, 0.27], [6.69, 9.02, 7.55], [2.79, 5.74, 6.8], [0.29, 6.38, 5.09], [3.99, 0.34, 7.88], [4.51, 4.5, 9.01], [0.31, 7.41, 1.61], [3.28, 2.83, 5.73], [1.21, 3.2, 3.68], [0.91, 7.82, 7.46], [3.5, 8.45, 6.61], [4.02, 10.71, 0.25], [6.48, 3.68, 5.42], [3.12, 8.39, 1.77], [8.08, 2.99, 2.65], [6.77, 1.51, 9.5], [6.36, 4.15, 0.5], [7.9, 7.76, 1.67], [10.32, 1.1, 2.8], [9.33, 2.1, 5.62], [5.12, 6.84, 0.87], [7.04, 4.09, 8.56], [7.6, 0.38, 3.66], [4.52, 7.55, 9.0], [1.77, 9.21, 4.52], [6.28, 9.61, 10.14], [2.41, 0.86, 2.76], [4.18, 2.4, 10.25], [0.52, 10.16, 0.89], [9.59, 9.14, 3.16], [7.2, 6.6, 9.73], [8.99, 7.8, 7.47], [6.42, 9.28, 5.15], [1.21, 0.16, 8.14], [8.17, 0.05, 0.9], [1.99, 8.69, 9.93], [2.11, 2.97, 8.51], [8.84, 5.3, 0.58], [9.22, 10.07, 5.82], [6.0, 6.52, 6.34], [4.29, 7.75, 4.23], [9.86, 8.0, 10.14], [3.89, 0.4, 4.84], [9.12, 10.34, 9.18], [2.03, 5.82, 10.04], [1.13, 0.89, 5.54], [8.85, 4.89, 6.16], [0.38, 4.42, 1.27], [5.56, 9.67, 2.19], [8.16, 7.4, 4.61], [6.31, 5.37, 2.85], [4.74, 2.9, 3.24], [0.62, 3.77, 6.54], [9.39, 5.06, 3.33], [3.22, 4.1, 1.31], [2.48, 5.82, 3.43]], "Sn": [[6.98, 6.13, 0.87], [2.86, 4.0, 10.11]]}}, "density": {"method": "The volume that VASP's r²SCAN+rVV10 gave after the learned potential's quench.", "known_error": "It was 4% from the measured density (root mean square) in 45 oxide glasses and dense films.", "g_per_cm3": 6.49}, "thermal_conductivity": {"method": "Calculated by the harmonic theory of Allen and Feldman, in r²SCAN+rVV10 without spin, by our plane-wave PAW DFT code. That relaxed the cell's atoms again at its volume, to 0.003 eV/Å, and found its force constants by perturbation theory, at 500 eV and Γ. They were interpolated to 4×4×4 wavevectors, with the long-ranged forces of the Born charges. A mode's diffusivity sums its couplings to the others by the heat flux, and we gave that sum's delta function a Gaussian's standard deviation of 1 meV, which is four spacings of the lower half of the modes. The modes have Bose–Einstein statistics, and the structure is frozen at every temperature. Anharmonicity, the long free paths of sound waves, any electrons' heat and a film's interfaces are left out.", "known_error": "It usually reads low, and it failed its check on films. For about 55 bulk oxide glasses at room temperature, it gave a median 0.8 of the measured value, and 0.65 to 1.1 for eight in ten. About a quarter of those were measured as diffusivities, which we multiplied by our own heat capacities. For 19 oxide and nitride films the median was 0.8 too, but that range was 0.5 to 1.6, and it predicted the changes between one laboratory's films no better than assuming none. In–Zn and In–Ga–Zn oxides read 0.45 to 0.75, and no oxide of Hf or Zr could be checked. Other temperatures are nearly unchecked, and the cold values can be much lower still, as Si₃N₄'s was at 100 K.", "at_300_k_w_per_m_k": 0.801, "along_x_y_and_z_at_300_k_w_per_m_k": [0.768, 0.82, 0.817], "by_temperature_w_per_m_k": {"100 K": 0.442, "150 K": 0.585, "200 K": 0.684, "250 K": 0.754, "300 K": 0.801, "400 K": 0.86, "500 K": 0.891, "600 K": 0.91}}, "dielectric_response": {"method": "Perturbation theory in r²SCAN+rVV10 by our DFT code, on a shifted 2×2×2 mesh, with the ions' part from the harmonic modes at Γ. One soft mode can dominate that part in a cell.", "known_error": "These weren't themselves checked against measurements. In 356 oxide cells both constants were a median 2% above those of a method in VASP, whose static constant erred by about 25% against measured oxides. That one was 1.6 to 1.8 times too high for five of nine films with much La or Zr, and only 0.4 to 0.6 of the four highest measured constants, those of Nb₂O₅, SrTa₂O₆, LaLuO₃ and a bismuth borate.", "electronic_dielectric_constant": 4.25, "static_dielectric_constant": 15.8, "mean_born_charges_e": {"Ga": 2.98, "In": 3.3, "O": -2.12, "Sn": 4.07}}, "run_times": ["r²SCAN+rVV10 relaxation, perturbation theory with a field and Allen–Feldman sums in our DFT code (101 atoms): 587 s on 16 vCPUs (AMD EPYC)."]}